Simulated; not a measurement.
{"formula": "Mg6Ga5Bi", "space_group": "Cmmm", "property": "orbital make-up of the electronic states", "method": {"name": "r²SCAN, with Löwdin's projections of the states", "program": "our DFT code", "known_error": "In our tests on 61 crystals, our DFT code and VASP agreed within 0.05 eV on a centre and 1 point on a share nine times in ten, but another choice of orbitals often changes a share by 10 to 60% of itself, and typically moves a centre by 0.1 eV, or by 0.3 for an early metal's d and 0.7 for a metal's p."}, "notes": ["Our DFT code projects the states on free atoms' orbitals, made orthogonal by Löwdin's method, and our own script averages over energy, so counts and shares are approximate.", "A shell's centre is the mean energy of the middle 80% of its filled states, over all its element's atoms, and its marks are the means around their 10% and 90% points. Its count includes its share of the bonds, so a formally empty shell has one too.", "Energies are from the Fermi level, and states are counted down to −17 eV. A shell may have gaps between its marks, so its centre is a mean and needn't be a level. Weight in a distant band can pull a mark far out, and the centre too.", "Densities of states are of both spins, and are converged to about 5%, except beside narrow peaks and in dips. Those at the Fermi level are averaged over about 0.1 eV, so beside a steep edge they take in its tail.", "The rest of the states lies in shells that aren't named, such as most elements' outer s, or in no orbital, as between the atoms. Most metals' empty p shells aren't projected on, so their neighbours' counts and shares take in part of that weight.", "These states are calculated without spin–orbit coupling, which would split Bi 6p."], "structure": {"cell": {"a": 4.38, "b": 13.267, "c": 8.23}, "sites": [["Mg", "4k", 0, 0, 0.2303], ["Mg", "8n", 0, 0.3303, 0.2337], ["Ga", "2b", 0.5, 0, 0], ["Ga", "4i", 0, 0.1651, 0], ["Ga", "4j", 0, 0.1838, 0.5], ["Bi", "2c", 0.5, 0, 0.5]], "relaxed_in": "r²SCAN", "starting_structure": "a calculated one from the Alexandria database"}, "values": {"filled_shells": {"Ga 4s": {"electrons_per_atom": 1.5, "centre_eV": -5.99, "lower_mark_eV": -8.9, "upper_mark_eV": -1.6}, "Ga 4p": {"electrons_per_atom": 2.8, "centre_eV": -3.07, "lower_mark_eV": -7.2, "upper_mark_eV": -0.6}, "Bi 6s": {"electrons_per_atom": 1.9, "centre_eV": -11.26, "lower_mark_eV": -12.2, "upper_mark_eV": -4.9}, "Bi 6p": {"electrons_per_atom": 3.9, "centre_eV": -3.32, "lower_mark_eV": -6.3, "upper_mark_eV": -1.0}}, "states_at_the_fermi_level_per_eV_per_atom": 0.36, "mean_states_per_eV_per_atom_in_ranges_from_the_fermi_level": {"−1.5 to 0 eV": 0.34, "−0.3 to 0 eV": 0.37, "0 to 0.3 eV": 0.36, "0 to 1.5 eV": 0.36}, "shares_at_the_fermi_level_percent": {"Ga 4p": 54, "Ga 4s": 11, "Bi 6p": 9, "Bi 6s": 1, "the rest": 25}, "states_at_the_fermi_level_per_eV_per_atom_of_its_element": {"Ga 4s": 0.093, "Ga 4p": 0.47, "Bi 6s": 0.037, "Bi 6p": 0.38}}, "ground_state": {"method": "r²SCAN", "program": "our DFT code", "energy_above_hull_meV_per_atom": 102, "magnetic_order": "none"}, "notes_on_the_results": {"notes": ["Within 1.5 eV of the Fermi level the density of states, per eV and atom and averaged over about 0.1 eV, is highest (0.41) at the upper end of that range. Within 1.5 eV of the Fermi level it is lowest (0.30) at −1.00 eV."]}, "run_times": {"this_property": ["Our DFT code, r²SCAN single point with density of states (12 atoms, 405 k-points, 2,048-point k-mesh for the density of states): 47 s on 16 vCPUs (AMD EPYC)."]}}